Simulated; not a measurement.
{"material": "amorphous SiO₂/largely crystalline HfO₂ with an oxide layer of 50% Nb and 50% Ta", "family": "dipole layers between amorphous silica and largely crystalline hafnia", "design": {"dopant": "Nb", "codopant": "Ta", "share": 50}, "added_cations_1e14_per_cm2": {"Nb": 3.63, "Ta": 3.63}, "method": "Learned potentials made this structure. NEP89 quenched the two films, and PET-MAD relaxed them, and then, with every mass set to 25 u, melted the middle of the stack at 5000 K, held it at 3200 K for 4.5 ps, cooled it to 1400 K in 9 ps and then to 100 K, and relaxed it. r²SCAN at 500 eV (PAW, Γ point, dipole correction) then relaxed it for up to 12 steps, towards 0.12 eV/Å. Atoms tagged 0 stayed where the potentials put them, and those tagged 2 moved as one body. The undoped stacks' and crystalline oxides' values were calculated beforehand in the DFT code, with the same PAW files. A threshold shift is the vacuum step of a blank, which is the same stack with a layer of HfO₂, less this stack's.", "check_against_measurements": "This method missed its check: for six elements, differences between mean shifts were 0.32 V off, where 0.25 was allowed and predicting no change gives 0.44. That supports a large change's direction, and not its size. The other quantities are unchecked. No measured shift was compared for Nb.", "limits": "There is no silicon channel, gate metal or fixed charge, and the layer was put at the interface by hand. The potentials have no explicit long-range electrostatics. PET-MAD's energies favour large dipoles more than r²SCAN's do, so it probably exaggerates differences between layers. The slab's free faces can set its gap. The melt's height is fixed by an assumed volume for each oxide, which the added thickness mostly repeats.", "note": "This is one small glass. Its step scatters from glass to glass by 0.6 to 1.2 V, depending on the layer, so only the mean of many is a prediction. A state's shares are as the DFT code divides it among the atoms, and another division would give other shares.", "zero_of_the_shifts": "The blank only adds HfO₂ to HfO₂, which should shift nothing, yet its vacuum step lies 0.26 ± 0.05 V from that of the stack with no layer, for an unknown cause. So the zero of these shifts is unsure by about that much, and those from the blank were mostly more negative than the measured ones. This layer's mean shift is negative from the blank and positive from the stack with no layer, so the calculation doesn't show which way it moves a threshold.", "threshold_shift_of_all_cells_V": {"mean": -0.201, "standard_error": 0.067, "cells": 128, "mean_from_the_stack_with_no_layer": 0.063}, "r2SCAN": {"vacuum_step_hafnia_less_silica_eV": -1.375, "slab_gap_eV": 3.316, "highest_filled_state_shares": {"Si": 0.0, "O": 0.95, "Hf": 0.04, "Ta": 0.01, "Nb": 0.0}, "lowest_empty_state_shares": {"Si": 0.02, "O": 0.33, "Hf": 0.0, "Ta": 0.06, "Nb": 0.59}, "threshold_shift_V": -1.027, "largest_force_left_eV_per_angstrom": 0.098, "dopants": {"Nb": {"effective_coordination_number": 4.18, "oxygen_bond_angstrom": 1.886, "share_of_its_oxygens_on_Si": 0.41, "share_of_its_oxygens_on_Hf": 0.12}, "Ta": {"effective_coordination_number": 4.84, "oxygen_bond_angstrom": 1.933, "share_of_its_oxygens_on_Si": 0.11, "share_of_its_oxygens_on_Hf": 0.39}}, "Si_O_Si_bridges": 43, "oxygens_on_one_Si": 10, "O_O_bonds": 0}, "structure_from_the_learned_potentials": {"cell_angstrom": [10.5, 10.5, 30.0], "elements": "Si O O O O O Si Si Si O O Si O O O O Si O Si O O Si Si O O O Si O O Si O O Si Si O Si O Si O O Si Si Si O O O O O Si O O O O O O O O O Si O O O Si O Si O Si O O O Si O Hf Hf Hf O O O O O O O O O O O O Hf Hf Hf O O Hf Hf Hf O Hf Hf O Hf Hf O O O O O Hf O O O Hf Hf O Hf O O O Hf O Hf O O O O O O O O Hf O O O O O O Hf Hf Hf O Hf O O O O O Ta Ta O O Nb O O O O O O O Ta O O O Nb O Nb O O O O Nb O Ta O", "tags": "1110001011101001010110000001010001111000110010010101001010110110100101012222112221122111111211222121212111221111211122122111122222122121222111221111111111111111111111111111", "positions_angstrom": [[9.481, 5.859, 11.368], [8.983, 5.277, 9.963], [4.112, 10.295, 9.741], [1.648, 9.165, 5.721], [3.771, 7.743, 5.343], [7.476, 1.032, 5.984], [2.739, 2.34, 12.32], [8.667, 5.42, 8.397], [7.931, 4.951, 13.934], [9.822, 7.574, 14.418], [5.491, 4.029, 11.177], [5.131, 8.196, 6.13], [9.12, 7.421, 11.655], [7.151, 5.95, 8.278], [3.136, 3.356, 7.287], [7.355, 6.365, 14.478], [9.757, 3.975, 6.375], [8.644, 5.035, 12.492], [4.71, 3.02, 7.259], [3.648, 2.213, 10.979], [1.658, 4.278, 9.48], [0.182, 9.459, 6.337], [2.316, 7.725, 6.04], [6.136, 0.165, 8.007], [9.752, 8.157, 6.0], [8.655, 4.036, 7.564], [6.038, 0.501, 6.447], [1.956, 9.426, 11.138], [9.465, 2.635, 5.57], [1.854, 4.817, 10.985], [4.958, 1.707, 6.321], [1.26, 6.576, 5.62], [10.224, 6.617, 6.185], [3.481, 9.177, 10.735], [0.995, 9.473, 15.869], [5.113, 2.617, 10.405], [4.962, 6.901, 15.277], [5.891, 5.716, 7.289], [1.317, 1.88, 8.588], [0.708, 3.971, 7.092], [5.74, 10.474, 9.573], [4.733, 5.424, 11.67], [0.189, 0.71, 8.747], [9.818, 6.382, 7.756], [6.687, 3.919, 13.94], [0.458, 9.828, 7.913], [9.933, 0.17, 5.621], [6.091, 1.297, 10.519], [9.016, 1.282, 6.338], [1.865, 3.688, 12.144], [6.062, 6.858, 6.114], [10.496, 0.472, 10.32], [9.345, 1.273, 7.958], [4.539, 5.926, 8.18], [3.538, 7.769, 9.955], [2.402, 7.455, 7.65], [7.004, 8.718, 12.818], [9.585, 5.311, 5.447], [0.851, 10.495, 11.612], [3.318, 5.491, 10.881], [4.741, 8.423, 7.701], [4.48, 8.98, 12.012], [6.477, 6.857, 15.793], [5.104, 2.772, 8.803], [5.943, 8.339, 11.644], [5.697, 9.625, 5.624], [1.774, 3.389, 8.157], [0.604, 5.759, 11.407], [5.662, 4.224, 6.689], [5.741, 6.706, 11.462], [3.788, 7.325, 8.457], [6.405, 9.129, 10.265], [4.448, 4.525, 24.217], [7.948, 9.777, 24.235], [6.197, 1.86, 23.12], [7.948, 0.745, 22.843], [2.696, 7.32, 20.958], [5.005, 10.259, 19.716], [6.199, 8.483, 24.604], [4.449, 3.272, 22.632], [7.951, 8.526, 22.65], [2.82, 7.063, 16.797], [4.453, 9.63, 15.373], [6.195, 5.672, 24.65], [6.194, 0.426, 24.656], [0.859, 2.021, 19.107], [6.161, 4.732, 20.719], [2.806, 6.144, 18.978], [4.333, 8.635, 20.557], [6.26, 6.1, 19.112], [6.215, 7.612, 20.966], [4.448, 0.744, 22.835], [9.578, 6.191, 19.036], [1.029, 3.366, 20.559], [4.447, 9.779, 24.232], [0.947, 0.746, 22.836], [0.947, 4.526, 24.222], [8.023, 3.543, 20.465], [4.45, 8.524, 22.648], [6.272, 1.11, 19.052], [7.946, 4.524, 24.22], [5.463, 2.768, 16.443], [2.698, 0.429, 24.653], [7.936, 7.451, 19.004], [3.12, 9.712, 17.736], [2.656, 4.656, 20.464], [2.699, 7.114, 23.129], [9.694, 3.233, 24.595], [9.658, 2.137, 21.027], [0.839, 10.05, 18.939], [4.48, 3.555, 20.527], [0.979, 8.66, 20.466], [9.701, 8.485, 24.606], [8.065, 8.636, 20.598], [7.95, 4.938, 19.02], [2.646, 9.839, 20.635], [7.948, 6.0, 22.837], [9.697, 1.863, 23.124], [4.493, 7.314, 19.026], [9.699, 7.116, 23.13], [2.699, 5.673, 24.65], [7.685, 10.299, 19.62], [9.682, 7.308, 20.936], [6.568, 5.977, 17.092], [2.753, 2.094, 20.952], [2.699, 3.233, 24.588], [0.943, 3.272, 22.638], [9.699, 0.428, 24.657], [2.698, 1.862, 23.118], [7.947, 3.273, 22.635], [1.4, 5.523, 15.029], [9.697, 5.673, 24.65], [0.949, 5.997, 22.836], [4.601, 4.763, 18.7], [0.948, 8.523, 22.648], [9.652, 0.749, 19.364], [0.948, 9.78, 24.231], [6.198, 7.115, 23.128], [6.196, 3.231, 24.589], [2.551, 0.739, 19.054], [2.672, 7.809, 14.333], [10.261, 5.06, 17.415], [4.449, 5.998, 22.831], [2.698, 8.485, 24.602], [9.116, 4.584, 14.974], [9.658, 9.195, 16.172], [2.808, 8.839, 16.153], [9.25, 10.415, 17.423], [4.44, 2.265, 18.923], [5.279, 2.872, 14.647], [9.682, 7.444, 16.949], [6.218, 2.171, 20.908], [2.714, 1.865, 17.193], [6.121, 1.186, 14.348], [9.782, 9.832, 20.836], [8.519, 9.868, 14.733], [6.981, 8.387, 16.033], [3.313, 6.13, 14.775], [10.238, 9.822, 12.574], [2.252, 4.542, 17.847], [0.991, 7.104, 19.049], [8.944, 8.598, 13.156], [8.063, 2.212, 18.961], [10.267, 5.835, 15.806], [3.716, 2.375, 13.601], [3.799, 4.27, 15.551], [6.315, 0.388, 17.078], [4.185, 5.393, 13.206], [6.235, 10.115, 15.488], [1.643, 1.151, 12.402], [3.654, 3.424, 17.332], [9.987, 4.641, 20.354]]}, "structure_after_r2SCAN": {"cell_angstrom": [10.5, 10.5, 30.0], "elements": "Si O O O O O Si Si Si O O Si O O O O Si O Si O O Si Si O O O Si O O Si O O Si Si O Si O Si O O Si Si Si O O O O O Si O O O O O O O O O Si O O O Si O Si O Si O O O Si O Hf Hf Hf O O O O O O O O O O O O Hf Hf Hf O O Hf Hf Hf O Hf Hf O Hf Hf O O O O O Hf O O O Hf Hf O Hf O O O Hf O Hf O O O O O O O O Hf O O O O O O Hf Hf Hf O Hf O O O O O Ta Ta O O Nb O O O O O O O Ta O O O Nb O Nb O O O O Nb O Ta O", "tags": "1110001011101001010110000001010001111000110010010101001010110110100101012222112221122111111211222121212111221111211122122111122222122121222111221111111111111111111111111111", "positions_angstrom": [[9.606, 5.713, 11.348], [9.048, 5.211, 9.934], [4.196, 10.225, 9.785], [1.648, 9.165, 5.721], [3.771, 7.743, 5.343], [7.476, 1.032, 5.984], [2.877, 2.241, 12.334], [8.667, 5.42, 8.397], [8.216, 4.59, 13.887], [10.022, 7.377, 14.341], [5.659, 3.972, 11.113], [5.131, 8.196, 6.13], [9.18, 7.248, 11.671], [7.151, 5.95, 8.278], [3.136, 3.356, 7.287], [7.63, 5.992, 14.439], [9.757, 3.975, 6.375], [8.885, 4.761, 12.435], [4.71, 3.02, 7.259], [3.746, 2.171, 10.964], [1.792, 4.258, 9.497], [0.182, 9.459, 6.337], [2.316, 7.725, 6.04], [6.136, 0.165, 8.007], [9.752, 8.157, 6.0], [8.655, 4.036, 7.564], [6.038, 0.501, 6.447], [2.041, 9.376, 11.156], [9.465, 2.635, 5.57], [2.0, 4.744, 11.026], [4.958, 1.707, 6.321], [1.26, 6.576, 5.62], [10.224, 6.617, 6.185], [3.564, 9.104, 10.773], [1.338, 9.017, 15.91], [5.206, 2.573, 10.384], [5.313, 6.445, 15.464], [5.891, 5.716, 7.289], [1.317, 1.88, 8.588], [0.708, 3.971, 7.092], [5.812, 10.423, 9.586], [4.915, 5.326, 11.693], [0.189, 0.71, 8.747], [9.818, 6.382, 7.756], [7.002, 3.518, 13.853], [0.458, 9.828, 7.913], [9.933, 0.17, 5.621], [6.188, 1.264, 10.482], [9.016, 1.282, 6.338], [2.018, 3.61, 12.183], [6.062, 6.858, 6.114], [10.56, 0.439, 10.323], [9.345, 1.273, 7.958], [4.539, 5.926, 8.18], [3.566, 7.709, 9.97], [2.402, 7.455, 7.65], [7.12, 8.602, 12.882], [9.585, 5.311, 5.447], [0.929, 10.446, 11.603], [3.454, 5.444, 11.004], [4.741, 8.423, 7.701], [4.579, 8.897, 12.032], [6.872, 6.468, 15.827], [5.104, 2.772, 8.803], [6.056, 8.279, 11.679], [5.697, 9.625, 5.624], [1.774, 3.389, 8.157], [0.725, 5.672, 11.393], [5.662, 4.224, 6.689], [5.86, 6.65, 11.479], [3.788, 7.325, 8.457], [6.505, 9.096, 10.3], [5.001, 4.044, 24.223], [8.501, 9.296, 24.241], [6.751, 1.379, 23.126], [8.501, 0.264, 22.849], [3.252, 6.842, 20.946], [5.425, 9.84, 19.669], [6.752, 8.002, 24.611], [5.002, 2.791, 22.638], [8.505, 8.045, 22.656], [3.164, 6.63, 16.83], [4.851, 9.184, 15.434], [6.749, 5.191, 24.656], [6.748, -0.055, 24.662], [1.392, 1.53, 19.135], [6.693, 4.277, 20.722], [3.331, 5.688, 19.042], [4.872, 8.179, 20.556], [6.794, 5.647, 19.115], [6.746, 7.144, 20.958], [5.001, 0.263, 22.841], [10.108, 5.695, 19.061], [1.594, 2.897, 20.558], [5.0, 9.298, 24.238], [1.5, 0.265, 22.842], [1.501, 4.045, 24.229], [8.562, 3.049, 20.469], [5.003, 8.043, 22.655], [6.786, 0.642, 19.063], [8.499, 4.043, 24.227], [5.889, 2.46, 16.363], [3.251, -0.052, 24.659], [8.492, 6.976, 19.016], [3.567, 9.225, 17.768], [3.22, 4.198, 20.545], [3.252, 6.634, 23.136], [10.247, 2.752, 24.602], [10.198, 1.662, 21.034], [1.361, 9.579, 18.98], [5.031, 3.107, 20.548], [1.497, 8.182, 20.482], [10.254, 8.004, 24.612], [8.597, 8.152, 20.615], [8.474, 4.461, 19.041], [3.163, 9.346, 20.678], [8.502, 5.519, 22.843], [10.25, 1.382, 23.13], [5.017, 6.873, 19.012], [10.252, 6.635, 23.137], [3.253, 5.192, 24.656], [8.148, 9.84, 19.722], [10.221, 6.818, 20.952], [7.128, 5.57, 17.099], [3.31, 1.616, 20.944], [3.252, 2.752, 24.594], [1.496, 2.792, 22.645], [10.252, -0.053, 24.663], [3.251, 1.381, 23.125], [8.5, 2.792, 22.641], [1.722, 5.174, 14.993], [10.251, 5.192, 24.657], [1.502, 5.516, 22.842], [5.104, 4.34, 18.691], [1.501, 8.042, 22.655], [10.179, 0.268, 19.399], [1.501, 9.298, 24.237], [6.752, 6.634, 23.135], [6.75, 2.75, 24.596], [3.091, 0.251, 19.107], [3.085, 7.428, 14.37], [10.706, 4.557, 17.373], [5.002, 5.517, 22.838], [3.251, 8.004, 24.609], [9.417, 4.196, 14.9], [9.984, 8.747, 16.143], [3.174, 8.408, 16.184], [9.671, 9.857, 17.517], [5.009, 1.862, 18.916], [5.566, 2.525, 14.582], [10.099, 6.975, 16.884], [6.759, 1.704, 20.912], [3.259, 1.383, 17.235], [6.298, 0.806, 14.322], [10.301, 9.344, 20.851], [8.792, 9.634, 14.8], [7.39, 8.001, 16.025], [3.66, 5.737, 14.861], [10.332, 9.714, 12.543], [2.69, 4.023, 18.017], [1.5, 6.622, 19.065], [9.102, 8.439, 13.156], [8.595, 1.732, 18.963], [10.594, 5.376, 15.804], [3.92, 2.162, 13.557], [4.089, 3.856, 15.586], [6.763, 0.047, 17.045], [4.537, 5.11, 13.256], [6.609, 9.752, 15.463], [1.73, 1.092, 12.398], [4.118, 2.984, 17.369], [10.536, 4.151, 20.344]]}, "run_times": ["melt and quench of 2 cells with the learned potential PET-MAD, 64 runs (172 atoms): 2,566 to 5,999 s each on 4 vCPUs (AMD EPYC, Intel Xeon).", "r²SCAN relaxation, 128 runs (172 atoms): 135 to 1,030 s each on 16 vCPUs (AMD EPYC, Intel Xeon).", "HSE06 single point, 4 runs (172 atoms): 442 to 1,088 s each on 16 vCPUs (AMD EPYC, Intel Xeon)."]}